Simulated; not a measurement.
{"formula": "BaSr3", "space_group": "P2/m", "property": "Bader charges", "method": {"name": "r²SCAN, with Bader's analysis of the density", "program": "our DFT code", "known_error": "In our tests on over 100 crystals, our DFT code's and VASP's mean charges of an element differed by 0.01 e in the median, and by about 0.3 e at most, in perchlorates, where our DFT code's match a calculation with all the electrons."}, "notes": ["Sites are numbered by element in the order of the structure's list, and are given only where an element's atoms differ by 0.05 e or more.", "A Bader charge is not an oxidation state: in a salt it's usually smaller, and in an alloy it also counts how the atoms share the space.", "Our own script averages the atoms' charges, and gives any maximum of the density on a bond between two like atoms of a non-metal or metalloid to those atoms.", "Electrons between the atoms, as in an electride, count as an atom's unless the density has a maximum there."], "caution": "The crystal's structure or ground state is in some doubt; see the notes after the results.", "values": {"mean_charges_e": {"Ba": 0.36, "Sr": -0.12}, "charges_of_unlike_sites_e": {"Sr1": -0.05, "Sr2": -0.15}, "mean_basin_volumes_Å3": {"Ba": 54.0, "Sr": 60.9}}, "structure": {"cell": {"a": 4.249, "b": 6.845, "c": 8.341, "beta": 102.71}, "sites": [["Ba", "1a", 0, 0, 0], ["Sr", "1g", 0.5, 0, 0.5], ["Sr", "2n", 0.2568, 0.5, 0.7463]], "relaxed_in": "r²SCAN", "starting_structure": "a calculated one from the Alexandria database"}, "ground_state": {"method": "r²SCAN", "program": "our DFT code", "energy_above_hull_meV_per_atom": 10, "magnetic_order": "antiferromagnetic"}, "notes_on_the_results": {"notes": ["The remaining notes are on the crystal's structure and ground state.", "Only some starts reach its moments, and DFT often gives such a metal moments that the real one lacks, so this one's may not be real."]}, "run_times": {"this_property": ["Our DFT code, r²SCAN single point with Bader charges, 2 runs (8 atoms, 192 k-points, spin-polarised): 1.7 to 5.1 min each on 16 vCPUs (AMD EPYC)."]}}